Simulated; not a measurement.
{"formula": "TaO2", "space_group": "P2_1/c", "property": "Bader charges", "method": {"name": "r²SCAN, with Bader's analysis of the density", "program": "our DFT code", "known_error": "In our tests on over 100 crystals, our DFT code's and VASP's mean charges of an element differed by 0.01 e in the median, and by about 0.3 e at most, in perchlorates, where our DFT code's match a calculation with all the electrons."}, "notes": ["A Bader charge is not an oxidation state: in a salt it's usually smaller, and in an alloy it also counts how the atoms share the space.", "Our own script averages the atoms' charges, and gives any maximum of the density on a bond between two like atoms of a non-metal or metalloid to those atoms.", "The values leave out spin–orbit coupling."], "caution": "The crystal's structure or ground state is in some doubt; see the notes after the results.", "structure": {"cell": {"a": 5.687, "b": 4.851, "c": 5.69, "beta": 116.92}, "sites": [["Ta", "4e", 0.2314, 0.0211, 0.2188], ["O", "4e", 0.126, 0.7295, 0.4047], ["O", "4e", 0.4053, 0.1982, 0.6078]], "relaxed_in": "r²SCAN", "starting_structure": "a calculated one from the Open Quantum Materials Database"}, "values": {"mean_charges_e": {"Ta": 2.57, "O": -1.28}, "mean_basin_volumes_Å3": {"Ta": 10.3, "O": 12.3}}, "ground_state": {"method": "r²SCAN", "program": "our DFT code", "energy_above_hull_meV_per_atom": 40, "magnetic_order": "none"}, "notes_on_the_results": {"notes": ["The remaining notes are on the crystal's structure and ground state.", "In r²SCAN, a gap as narrow as this crystal's is often half the real one, or less."]}, "run_times": {"this_property": ["Our DFT code, r²SCAN single point with Bader charges (12 atoms, 256 k-points): 23 s on 4 vCPUs (AMD EPYC)."]}}